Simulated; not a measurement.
{"formula": "Ba2UMoO6", "space_group": "Fm-3m", "property": "electric field gradients and quadrupole couplings", "method": {"name": "r²SCAN+U (U = 1 eV on uranium and 2.7 eV on Mo)", "program": "dft", "known_error": "In our tests on 74 crystals, none a known magnet or with a U, 83 quadrupole couplings lay typically 10% from the measured ones, but small ones can be far off, and in four salts with nearly degenerate d orbitals Fe's Mössbauer splittings were mostly 1.6 to 3 times too large."}, "notes": ["The gradients are for atoms at rest. Vzz is the tensor's principal value of largest size. A coupling is the size of eQVzz/h, for the isotope's tabulated quadrupole moment Q (Stone, IAEA, INDC(NDS)-0833, 2021).", "Spin–orbit coupling is left out, which can move the gradients at and beside U. In our tests it moved some heavy elements' by next to nothing, and Bi's in Bi₂Se₃ by over half.", "The remaining notes are on the crystal's structure and ground state.", "The ground state's moments on uranium are the spins alone, without the orbital moments that spin–orbit coupling brings. The real moments on uranium, and their order, may be quite different, or they may vanish.", "The gap in r²SCAN+U may be too narrow, but a U on Mo or W can also open a gap in a crystal that is really a metal.", "r²SCAN+U can choose the wrong magnetic order, or give one to a crystal that really has none."], "caution": "The crystal's structure or ground state is in some doubt; see the notes after the results.", "values": {"sites": {"Ba": {"Vzz_1e21_V_per_m2": 0.01, "asymmetry": 0.0, "isotope": "137Ba", "quadrupole_coupling_size_MHz": 0.058, "highest_NQR_line_MHz": 0.029}, "U": {"Vzz_1e21_V_per_m2": null}, "Mo": {"Vzz_1e21_V_per_m2": -0.036, "asymmetry": 0.0, "isotope": "95Mo", "quadrupole_coupling_size_MHz": 0.019, "highest_NQR_line_MHz": 0.006}, "O": {"Vzz_1e21_V_per_m2": 1.82, "asymmetry": 0.0, "Vzz_axis": "along ⟨100⟩ (along its bonds to Mo and U)", "isotope": "17O", "quadrupole_coupling_size_MHz": 1.13, "highest_NQR_line_MHz": 0.338}}}, "structure": {"cell": {"a": 8.518}, "sites": [["Ba", "8c", 0.25, 0.25, 0.25], ["U", "4a", 0, 0, 0], ["Mo", "4b", 0.5, 0.5, 0.5], ["O", "24e", 0.2516, 0, 0]], "relaxed_in": "r²SCAN+U (U = 1 eV on uranium and 2.7 eV on Mo)", "starting_structure": "a calculated one from the Alexandria database"}, "ground_state": {"method": "r²SCAN+U", "program": "dft", "energy_above_hull_meV_per_atom": 0, "magnetic_order": "antiferromagnetic"}, "notes_on_the_results": {"notes": ["In 10²¹ V/m², Vzz comes out as +0.2 (asymmetry 0.00) at U. That isn't given as a value, since the f shell may be partly filled, and this calculation can't be relied on for which of its orbitals are filled.", "Among the atoms of O, Vzz lies along 3 different directions.", "By Löwdin's projections, O's p orbital along the axis of Vzz holds 1.58 electrons, and the two across it 1.66 each on average. These counts move charge from anions to cations, so they compare only between sites with like neighbours, and to about 0.03 electron. In our tests an imbalance of under 0.2 electron followed the gradient poorly.", "The gradients are those of the magnetic state, whose order, uneven filling of the orbitals or slight distortion can give a site a gradient or an asymmetry that the structure's symmetry forbids. Where it makes a site's atoms differ, the largest is given. Vzz runs from +1.73 to +1.82 at O. An NQR line leaves out the hyperfine field of that order, which would split it.", "The remaining notes are on the crystal's structure and ground state.", "The lowest calculated mixture of competing phases rests on the fitted energy of Mo, with which that metal's compounds are usually off by 0.1 eV for each of its atoms, and seldom by over 0.3. Alloys and other metal-rich compounds of Mo are left out in r²SCAN+U, and one of them might lower the mixture.", "The electrons with a U may settle in several states, and this is the lowest that a search found in this cell."]}, "run_times": {"this_property": ["r²SCAN+U single point with electric field gradients (20 atoms, 108 k-points, spin-polarised): 43 s on 4 vCPUs (AMD EPYC).", "r²SCAN+U single point (20 atoms, 108 k-points, spin-polarised): 46 s on 4 vCPUs (AMD EPYC).", "Together these used 5.9 vCPU-minutes."]}}